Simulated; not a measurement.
{"formula": "RbTl2VSe4", "space_group": "I-42m", "property": "band gap", "method": {"name": "HSE06, without phonons or spin–orbit coupling, but for the values that name the coupling", "program": "dft", "known_error": "We have no test on such crystals, and in our tests on other compounds of early transition metals HSE06 was usually wider than the measured gap, mostly an edge of absorption, by 0.4 to 1.0 eV."}, "notes": ["The change that spin–orbit coupling makes to the gap is from HSE06 made self-consistent with it.", "Coordinates of k are in the reciprocal axes of the conventional cell."], "structure": {"cell": {"a": 7.707, "c": 8.123}, "sites": [["Rb", "2a", 0, 0, 0], ["Tl", "4c", 0, 0.5, 0], ["V", "2b", 0, 0, 0.5], ["Se", "8i", 0.1752, 0.1752, 0.3456]], "relaxed_in": "r²SCAN+rVV10", "starting_structure": "a calculated one from the Open Quantum Materials Database"}, "values": {"band_gap_eV": 2.26, "gap_type": "direct", "valence_top_at": "zone-boundary point k = (0.5, 0.5, 0)", "conduction_bottom_at": "zone-boundary point k = (0.5, 0.5, 0)", "least_direct_gap_eV": 2.26, "band_gap_with_spin_orbit_eV": 2.22, "least_direct_gap_with_spin_orbit_eV": 2.22}, "ground_state": {"method": "r²SCAN+rVV10", "program": "dft", "energy_above_hull_meV_per_atom": 6, "band_gap_eV": 1.74, "band_gap_with_spin_orbit_eV": 1.71, "magnetic_order": "none"}, "run_times": {"this_property": ["HSE06 single point with band energies (8 atoms, 45 k-points, bands at 5 k-points): 37 s on 16 vCPUs (Intel Xeon).", "HSE06 single point (8 atoms, 16 k-points): 9 s on 16 vCPUs (Intel Xeon).", "HSE06+SOC single point (8 atoms, 16 k-points): 2.9 min on 16 vCPUs (Intel Xeon).", "Together these used 59 vCPU-minutes."]}}